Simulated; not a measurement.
{"formula": "YMg3Pt12", "space_group": "P4/mmm", "property": "relaxed structure and formation energy", "method": {"name": "r²SCAN", "program": "our DFT code", "known_error": "On alloys and other crystals with few anions or none in our tests, it missed measured formation enthalpies by 0.05 eV per atom and volumes by 1.5% on average. Its competing phases and elements may have used any of our builds. Put on one zero, their energies agreed within 0.13 meV per atom in nine of ten, but about one magnetic run in fifty ended in another state."}, "notes": ["A learned potential took the relaxation's first steps, and DFT finished it. No distortion of lower symmetry was looked for, except any that an order of spins or orbitals brings, so the crystal may be unstable against one.", "The values with spin–orbit coupling rest on a further run, with no atom moved. All the others leave it out. In our tests on six compounds, our DFT code and VASP differed by 0.01 eV per atom on average in the coupling's effect on the formation energy.", "The hull is built from a list of measured and predicted phases of these elements, in the same method. Most of those were relaxed by a learned potential and then loosely by DFT, which in a few left the potential's cell as it was.", "In our tests the cohesive energies of 22 transition metals missed by 0.4 eV per atom on average, and a compound carries its elements' errors in proportion.", "The states at the Fermi level are averaged over about 0.1 eV.", "A label such as Mg1 counts that element's sites, in the structure's order.", "The formation energy is relative to hcp Y (ferromagnetic in r²SCAN, unlike the real metal; the moments lower that metal by about 40 meV per Y atom), hcp Mg and fcc Pt.", "Our list of phases has no other structure of this formula, so none was compared."], "structure": {"cell": {"a": 3.977, "c": 15.859}, "sites": [["Y", "1a", 0, 0, 0], ["Mg", "1b", 0, 0, 0.5], ["Mg", "2g", 0, 0, 0.2565], ["Pt", "1c", 0.5, 0.5, 0], ["Pt", "1d", 0.5, 0.5, 0.5], ["Pt", "2h", 0.5, 0.5, 0.2554], ["Pt", "4i", 0, 0.5, 0.1341], ["Pt", "4i", 0, 0.5, 0.3778]], "relaxed_in": "r²SCAN", "before_relaxation": {"source": "a guess, made by putting other elements into another crystal's structure, and relaxing or resizing it with learned potentials", "space_group": "P4/mmm", "cell": {"a": 3.996, "c": 15.765}, "sites": [["Y", "1a", 0, 0, 0], ["Mg", "1b", 0, 0, 0.5], ["Mg", "2g", 0, 0, 0.2571], ["Pt", "1c", 0.5, 0.5, 0], ["Pt", "1d", 0.5, 0.5, 0.5], ["Pt", "2h", 0.5, 0.5, 0.2559], ["Pt", "4i", 0, 0.5, 0.1347], ["Pt", "4i", 0, 0.5, 0.378]]}}, "values": {"formation_energy_eV_per_atom": -0.723, "energy_above_hull_meV_per_atom": 10, "cohesive_energy_eV_per_atom": 5.56, "band_gap_eV": 0.0, "states_at_fermi_level_per_eV_per_atom": 0.9, "unenhanced_sommerfeld_coefficient_mJ_per_K2_per_mol_of_atoms": 2.12, "density_g_per_cm3": 16.57, "volume_Å3_per_atom": 15.68, "magnetic_order": "none", "formation_energy_with_spin_orbit_eV_per_atom": -0.69, "band_gap_with_spin_orbit_eV": 0.0, "states_at_fermi_level_with_spin_orbit_per_eV_per_atom": 0.94, "dimensions_of_bonding": 3, "is_polar": false, "nearest_neighbours_Å": {"Mg–Pt": 2.77, "Pt–Pt": 2.77, "Y–Pt": 2.81}, "neighbours": {"Y": "12 Pt (4 at 2.81 and 8 at 2.91 Å) [cuboctahedron]", "Mg1 and Mg2": "12 Pt at 2.77 to 2.81 Å [cuboctahedron]", "Pt1": "4 Y at 2.81 Å and 8 Pt at 2.91 Å [cuboctahedron]", "Pt2 and Pt3": "8 Pt at 2.77 to 2.78 Å and 4 Mg at 2.81 Å [cuboctahedron]", "Pt4": "8 Pt (2 at 2.77, 4 at 2.81 and 2 at 2.91 Å), 2 Mg at 2.78 Å and 2 Y at 2.91 Å [cuboctahedron]", "Pt5": "4 Mg (2 at 2.77 and 2 at 2.78 Å) and 8 Pt (4 at 2.78 and 4 at 2.81 Å) [cuboctahedron]"}, "shortest_distances_of_other_pairs_Å": {"Mg–Mg": 3.86, "Y–Y": 3.98}, "lowest_mixture_of_other_formulas": [{"formula": "MgPt3", "space_group": "Pm-3m", "share_of_atoms": 0.75, "formation_energy_eV_per_atom": -0.625, "structure_is_from": "the Materials Project"}, {"formula": "YPt3", "space_group": "Pm-3m", "share_of_atoms": 0.25, "formation_energy_eV_per_atom": -1.057, "structure_is_from": "the Materials Project"}], "energy_above_that_mixture_meV_per_atom": 10}, "notes_on_the_results": {"notes": ["The relaxed crystal is itself among the listed phases, one built by analogy with a form of YMg₃Pd₁₂.", "No lower state came from starting with parallel or opposed spins."]}, "run_times": {"relaxation_and_ground_state": ["The learned potential PET-MAD, first guess at the structure, which DFT may not use (16 atoms): 15 s on 4 vCPUs (AMD EPYC).", "Our DFT code, r²SCAN single point, 2 runs (16 atoms): 17 s (243 k-points, light settings) and 23 s (32 k-points, spin-polarised) on 4 vCPUs (Intel Xeon).", "Our DFT code, r²SCAN single point, 21 runs (16 atoms): from 8 s (243 k-points, spin-polarised, light settings) to 18 s (864 k-points) on 16 vCPUs (AMD EPYC), summing to 3.9 min.", "Our DFT code, r²SCAN relaxation (16 atoms, 196 k-points, 5 steps): 10 s on 16 vCPUs (AMD EPYC).", "Our DFT code, r²SCAN single point with band energies (16 atoms, 196 k-points, bands at 111 k-points): 9 s on 16 vCPUs (AMD EPYC).", "Our DFT code, r²SCAN single point with density of states (16 atoms, 98 k-points, 784-point k-mesh for the density of states): 14 s on 16 vCPUs (AMD EPYC).", "Our DFT code, r²SCAN+SOC single point with density of states (16 atoms, 98 k-points, 784-point k-mesh for the density of states): 30 s on 16 vCPUs (AMD EPYC).", "Together these used 83 vCPU-minutes."]}}